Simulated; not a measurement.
{"formula": "RbLiUBr6", "space_group": "P-31c", "property": "refractive index and optical absorption", "method": {"name": "r²SCAN+U by independent particles, moved to HSE06's gap, without excitons, local fields, phonons or spin–orbit coupling", "program": "dft", "known_error": "We have no test on magnets, and in our tests on 54 other crystals with direct gaps over 1.2 eV, it missed the refractive index measured below the gap by 3% on average."}, "notes": ["In a magnet one shift for all transitions is crude, and those within an ion's own shell, which colour many such crystals, are missing. With uranium, spin–orbit coupling could lower the edge by anything from almost nothing to about 1.2 eV, and no value from this spectrum is corrected for that. If p, d or f levels of uranium form a band edge, spin–orbit coupling mixes them, which can brighten a weak or forbidden transition, though not one that parity forbids, and can shrink the spread between polarisations. r²SCAN+U misplaces the f levels of uranium, so the transitions from or to them are unreliable.", "Spin–orbit coupling, which is left out, splits a partly filled f shell, and may change the gap and this spectrum markedly.", "The onsets share the error of HSE06's gap. We have no test on such magnets, and in our tests on four magnetic dioxides of actinides HSE06 missed the measured gap by 0.3 eV on average.", "The remaining notes are on the crystal's structure and ground state.", "The ground state's moments on uranium are the spins alone, without the orbital moments that spin–orbit coupling brings. The real moments on uranium, and their order, may be quite different, or they may vanish.", "In our tests on UO₂, CeO₂ and CeF₃, the gap in r²SCAN+U was about 1 to 3 eV too narrow (against the measured gaps in Chen and Kaltsoyannis, J. Phys. Chem. C 126, 11426, 2022; Lukens et al., Chemical Science, 2023; and Itoh et al., Journal of Luminescence, 2009).", "With spin–orbit coupling a gap in r²SCAN+U is usually too narrow, so it needn't be nearer the real one than the gap without.", "r²SCAN+U can choose the wrong magnetic order, or give one to a crystal that really has none."], "caution": "Some of these results are doubtful; see the notes after them.", "structure": {"cell": {"a": 7.144, "c": 15.426}, "sites": [["Rb", "2b", 0, 0, 0], ["Li", "2c", "1/3", "2/3", 0.25], ["U", "2d", "2/3", "1/3", 0.25], ["Br", "12i", -0.0017, 0.3658, 0.6453]], "relaxed_in": "r²SCAN+U (U = 1 eV on uranium)", "starting_structure": "a calculated one from the Alexandria database"}, "values": {"refractive_index_at_long_wavelengths": 1.72, "electronic_permittivity": 2.95, "refractive_index_at_589_nm": 1.76, "refractive_index_at_589_nm_by_polarisation": {"across c": 1.76, "along c": 1.74}, "birefringence_at_long_wavelengths": 0.016, "birefringence_at_589_nm": 0.021, "abbe_number": 25, "onset_of_direct_absorption_at_1_per_μm_eV": 3.15, "onset_above_band_gap_eV": 0.01, "onset_of_direct_absorption_at_10_per_μm_eV": 4.05, "direct_absorption_at_589_nm_per_μm": 0, "efficiency_of_an_ideal_solar_cell_0.5_μm_thick_by_direct_absorption_percent": 0.8}, "ground_state": {"method": "r²SCAN+U", "program": "dft", "energy_above_hull_meV_per_atom": 16, "magnetic_order": "ferromagnetic", "kind_of_order_is_decided_in_this_method": false}, "notes_on_the_results": {"notes": ["Every transition is moved up by 1.35 eV, which makes the least direct gap 3.15 eV, as in HSE06. That is also its band gap, to within 0.02 eV.", "The transition across r²SCAN+U's least direct gap, at M, is forbidden or nearly so: its Kane energy 2|p|²/m is under 0.01 eV. The first transition at that point whose mean Kane energy is 1 eV or more lies 2.51 eV higher.", "Some polarisation reaches 1 per μm at 3.15 eV, but from 3.24 to 3.96 eV none does, and only at 3.99 eV do they all. By axis, it is first reached at 3.15 eV across c and 3.99 eV along c. In between, the strongest absorption falls back to 0.00 per μm, at 3.56 eV.", "Up to 10 eV, the mean ε₂, smoothed by 0.1 eV, has peaks of 0.56 at 4.1 eV, 0.95 at 4.7 eV, 1.8 at 5.7 eV and 3.8 at 7.4 eV.", "Sunlight (AM1.5G) offers 1.2 mA/cm² above the band gap of 3.14 eV, of which a film 500 nm thick on a mirror, with no reflection at its front, absorbs 0.3. With only the radiative loss of a perfect absorber with that gap, a film's efficiency would be 0.8%.", "A weaker band lies below the main absorption, and the onset at 1 per μm may be either's.", "The remaining notes are on the crystal's structure and ground state.", "The magnetic order is undecided, since the lowest states are too close to rank with confidence. The spins lie 7.1 Å or more apart and hardly couple, so they would be paramagnetic at all but the lowest temperatures."]}, "run_times": {"this_property": ["HSE06 single point with band energies (18 atoms, 12 k-points, bands at 4 k-points, spin-polarised): 7.2 min on 16 vCPUs (Intel Xeon).", "HSE06 single point with band energies (18 atoms, 12 k-points, bands at 4 k-points, spin-polarised): 5.4 min on 32 vCPUs (Intel Xeon).", "PBEsol+U single point, 2 runs (18 atoms, 4 k-points, spin-polarised): 16 to 19 s each on 4 vCPUs (Intel Xeon).", "PBEsol+U search for the lowest filling of the orbitals (18 atoms, 4 k-points, spin-polarised, light settings): 47 s on 4 vCPUs (Intel Xeon).", "r²SCAN+U single point with independent-particle optics, 2 runs (18 atoms, 75 k-points, spin-polarised): 66 s (1 k-point for the optics, 62 empty bands) and 3.1 min (139 empty bands, k·p interpolation between the k-points) on 16 vCPUs.", "Together these used 6.0 vCPU-hours."]}}